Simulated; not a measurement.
{"formula": "LaZrTa3O11", "space_group": "C2", "property": "effective masses", "method": {"name": "r²SCAN without spin–orbit coupling or phonons, as the bare bands' conductivity masses, averaged over each edge's carriers at 300 K", "program": "The DFT code and BoltzTraP2 26.3.1"}, "notes": ["A carrier's mass is the harmonic mean over directions.", "The distance to the next band is the least at one k-point, among the states within 0.1 eV of the edge.", "Spin–orbit coupling on its heavy atoms can change the masses markedly.", "Coordinates of k are in the reciprocal axes of the conventional cell.", "The remaining notes are on the crystal's structure and ground state.", "In a wide-gap oxide of Ti, V, Nb, Ta, Mo or W, the gap in r²SCAN is typically 0 to 15% below the measured edge of absorption, by our tests.", "With spin–orbit coupling a gap in r²SCAN is usually too narrow, so it needn't be nearer the real one than the gap without."], "caution": "Some of these results are doubtful; see the notes after them.", "structure": {"cell": {"a": 6.297, "b": 10.872, "c": 12.506, "beta": 90.22}, "sites": [["La", "2a", 0, 0, 0], ["La", "2b", 0, 0.3341, 0.5], ["Zr", "4c", 0.1778, 0.8473, 0.2485], ["Ta", "2a", 0, 0.3339, 0], ["Ta", "2b", 0, 0.9961, 0.5], ["Ta", "4c", 0.138, 0.1689, 0.2518], ["Ta", "4c", 0.1794, 0.4888, 0.2495], ["O", "4c", 0.0045, 0.0032, 0.7915], ["O", "4c", 0.0012, 0.3347, 0.2916], ["O", "4c", 0.0893, 0.1978, 0.0955], ["O", "4c", 0.0938, 0.1378, 0.4056], ["O", "4c", 0.1235, 0.5476, 0.7494], ["O", "4c", 0.1391, 0.7929, 0.7515], ["O", "4c", 0.1514, 0.4532, 0.0955], ["O", "4c", 0.1582, 0.8821, 0.4134], ["O", "4c", 0.2409, 0.8549, 0.085], ["O", "4c", 0.2459, 0.4813, 0.4047], ["O", "4c", 0.2513, 0.6623, 0.2512]], "relaxed_in": "r²SCAN", "starting_structure": "a calculated one from the Materials Project"}, "values": {"electron_mass_mₑ": 6.6, "electron_masses_by_direction_mₑ": {"along [101]": 3.8, "at 25° from a": 6.9, "along b": 20}, "electron_density_of_states_mass_mₑ": 8.2, "effective_density_of_conduction_states_at_300_K_per_cm3": 5.9e+20, "conduction_bottom_at": "near k = (0.34, 0.96, −0.15)", "distance_to_the_next_conduction_band_eV": 0.02, "hole_mass_mₑ": 1.9, "hole_masses_by_direction_mₑ": {"along a": 0.98, "along b": 1.8, "normal to the ab plane": 22}, "hole_density_of_states_mass_mₑ": 2.2, "effective_density_of_valence_states_at_300_K_per_cm3": 8e+19, "valence_top_at": "zone-boundary point k = (0, 0, 0.5)", "distance_to_the_next_valence_band_eV": 0.0}, "ground_state": {"method": "r²SCAN", "program": "dft", "energy_above_hull_meV_per_atom": 0, "magnetic_order": "none"}, "notes_on_the_results": {"on_the_method": {"known_error": "We have no test on bands as narrow as its electrons', whose masses depend strongly on the functional, and whose real carriers often hop as small polarons, while in our tests the holes' masses of nine semiconductors were 13% off HSE06's."}}, "run_times": {"this_property": ["r²SCAN single point with band energies, 6 runs (32 atoms, 24 k-points): from 25 s (bands at 39 k-points) to 2.0 min (bands at 320 k-points) on 16 vCPUs (AMD EPYC), summing to 8.5 min.", "r²SCAN single point with band energies (32 atoms, 24 k-points, bands at 1 k-point): 26 s on 4 vCPUs (AMD EPYC).", "BoltzTraP2, band interpolation and Boltzmann transport (32 atoms, 9 bands, 598 irreducible k-points): 23 s on 4 vCPUs (Intel Xeon).", "Together these used 2.3 vCPU-hours."]}}